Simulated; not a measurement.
{"formula": "Rb2SrPuBr6", "space_group": "P2_1/c", "property": "orbital make-up of the electronic states", "method": {"name": "r²SCAN+U (U = 1 eV on Pu), with Löwdin's projections of the states", "program": "dft", "known_error": "We haven't tested it with a U on an f shell, and without a U another choice of orbitals often changes a share by 10 to 60% of itself, and typically moves a centre by 0.1 eV, or by 0.3 for an early metal's d and 0.7 for a metal's p."}, "notes": ["The DFT code projects the states on free atoms' orbitals, made orthogonal by Löwdin's method, and our own script averages over energy, so counts and shares are approximate.", "A shell's centre is the mean energy of the middle 80% of its filled states, over all its element's atoms, and its marks are the means around their 10% and 90% points. Its count includes its share of the bonds, so a formally empty shell has one too.", "Energies are from the valence-band top, and states are counted down to −12 eV, or −17 for Rb 4p, Pu 6d and Br 4p. A shell may have gaps between its marks, so its centre is a mean and needn't be a level. Weight in a distant band can pull a mark far out, and the centre too.", "The U lowers the filled states of the shell that it acts on and raises the empty ones, so these figures depend on its size.", "In reality the 5f states of Pu are much changed by spin–orbit coupling and by correlation, which are left out, so their figures are only a rough guide.", "The shares of the highest filled and the lowest empty state are means over any states that are degenerate with them. Those within 0.3 eV can differ, since a flatter band nearby can outweigh that state.", "The empty d shell of Sr is projected on for the shares, and not for the counts.", "The d shells of Sr and Pu are wide enough to take in part of the neighbours' states, so their weight in the filled states can be too high.", "These states are calculated without spin–orbit coupling, which would split Br 4p and Rb 4p.", "The remaining notes are on the crystal's structure and ground state.", "In our tests, r²SCAN+U put plutonium's dihalides, Pu₂Cl₅ and Pu₂Br₅ 40 to 110 meV per atom below mixtures of the metal and the trihalide. That is doubtful, since a study of the phase diagram of Pu and PuCl₃ found no lower chloride (Los Alamos report LADC-5728).", "The ground state's two gaps alone don't show whether spin–orbit coupling has inverted the bands.", "With spin–orbit coupling a gap in r²SCAN+U is usually too narrow, unless the bands are inverted, so it needn't be nearer the real one than the gap without.", "r²SCAN+U can choose the wrong magnetic order, or give one to a crystal that really has none."], "caution": "Some of these results are doubtful; see the notes after them.", "values": {"filled_shells": {"Rb 4p": {"electrons_per_atom": 6.0, "centre_eV": -13.12, "lower_mark_eV": -13.1, "upper_mark_eV": -13.1}, "Pu 6d": {"electrons_per_atom": 1.0, "centre_eV": -5.36, "lower_mark_eV": -5.8, "upper_mark_eV": -4.8}, "Pu 5f": {"electrons_per_atom": 6.0, "centre_eV": -0.36, "lower_mark_eV": -0.8, "upper_mark_eV": 0.0}, "Br 4p": {"electrons_per_atom": 5.6, "centre_eV": -5.01, "lower_mark_eV": -5.7, "upper_mark_eV": -4.5}}, "shares_within_0.3_eV_of_the_valence_band_top_percent": {"Pu 5f": 98, "Br 4p": 1, "the rest": 1}, "shares_within_0.3_eV_of_the_conduction_band_bottom_percent": {"Br 4p": 2, "Pu 6d": 1, "Sr 4d": 1, "the rest": 96}, "shares_of_the_highest_filled_state_percent": {"Pu 5f": 96, "Br 4p": 3, "the rest": 1}, "shares_of_the_lowest_empty_state_percent": {"Pu 6d": 1, "the rest": 99}, "other_spins_edge_below_the_valence_band_top_eV": 4.38, "other_spins_edge_above_the_conduction_band_bottom_eV": 0.17, "top_and_bottom_have_opposite_spins": false}, "structure": {"cell": {"a": 7.96, "b": 8.439, "c": 13.99, "beta": 124.71}, "sites": [["Rb", "4e", 0.2775, 0.0765, 0.75], ["Sr", "2a", 0, 0, 0], ["Pu", "2d", 0.5, 0, 0.5], ["Br", "4e", 0.1389, 0.0353, 0.2504], ["Br", "4e", 0.2499, 0.6978, 0.0572], ["Br", "4e", 0.364, 0.1989, 0.0563]], "relaxed_in": "r²SCAN+U (U = 1 eV on Pu)", "starting_structure": "a calculated one from the Alexandria database"}, "ground_state": {"method": "r²SCAN+U", "program": "dft", "energy_above_hull_meV_per_atom": 0, "magnetic_order": "ferromagnetic", "kind_of_order_is_decided_in_this_method": false}, "notes_on_the_results": {"notes": ["The highest energy at which Rb 4p holds most of the states is −13.06 eV, and the next band begins 6.65 eV above that.", "The rest of the states lies in shells that aren't named, such as most elements' outer s, or in no orbital, as between the atoms. At the conduction-band bottom it is so large that the named shells are a poor description. Most metals' empty p shells aren't projected on, so their neighbours' counts and shares take in part of that weight.", "The remaining notes are on the crystal's structure and ground state.", "The lowest calculated mixture of competing phases rests on the fitted energy of Pu, with which that metal's compounds can be off by 1 eV for each of its atoms. Alloys and other metal-rich compounds of Pu are left out in r²SCAN+U, and one of them might lower the mixture.", "The ground state's moments on plutonium are the spins alone, without the orbital moments that spin–orbit coupling brings. The real moments on plutonium, and their order, may be quite different, or they may vanish.", "The magnetic order is undecided, since the lowest states are too close to rank with confidence. The spins lie 8.0 Å or more apart and hardly couple, so they would be paramagnetic at all but the lowest temperatures.", "The gap depends on the order: in r²SCAN+U and on the same k-points, another state, with opposed spins and no net moment, has a gap that is 0.08 eV wider.", "The electrons with a U may settle in several states, and this is the lowest that a search found in this cell."]}, "run_times": {"this_property": ["r²SCAN+U single point with density of states, 2 runs (20 atoms, 48 k-points, 245-point k-mesh for the density of states, spin-polarised): 1.9 to 6.1 min each on 16 vCPUs.", "Of these, the runs added for the analysis of the shells (methods run: r²SCAN+U) used 98 vCPU-minutes.", "Of these, the runs added for the analysis of the band edges (methods run: r²SCAN+U) used 30 vCPU-minutes.", "A calculation may also rest on runs that weren't added for it."]}}